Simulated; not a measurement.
{"formula": "Mn2S3", "space_group": "R-3", "property": "surface energy and work function", "of": {"face": "(0 0 0 1)", "terminations": ["3 S, with 3 Mn at 1.34 Å beneath it as cut", "Mn, with 3 S at 1.60 Å beneath it as cut"]}, "method": {"name": "r²SCAN on a slab", "program": "dft", "known_error": "In our r²SCAN tests on four faces of Fe and Ni, work functions were 0.25 to 1.0 eV too low, and Fe's mean surface energy matched measurement; other magnets' are untested."}, "notes": ["The slab was started in the crystal's magnetic order, and no other was tried at the face.", "The surface stress is rough: in our test on one face of a metal, it went from 0.8 to 1.9 N/m with the mesh and the thickness.", "The moments are sizes, for each element's outermost atoms, however deep those lie. Each is within a sphere whose radius is about 0.4 of its atom's shortest bond, so a change in that bond at the face changes the value by that alone.", "The cut breaks 9.6 Mn–S (2.47 to 2.52 Å) and 3.2 Mn–Mn (3.01 Å) bonds per nm², for the two new faces together.", "The slab's two sides differ, so its energy and stress are their means, and any pair of numbers is in the order of the terminations.", "The slab is bare and stoichiometric. A learned potential (PET-OMat) chose its cut and starting positions, from which r²SCAN relaxed it, with its middle held. A reconstruction may have been missed, and no other thickness was tried.", "The remaining notes are on the crystal's structure and ground state.", "Without a U, r²SCAN can turn an insulating sulfide or selenide with moments into a metal, as r²SCAN did GaV₄S₈ in our tests, though most such metals had no gap in HSE06 either.", "r²SCAN can give a metal moments that are too large, or that the real one lacks, and can choose the wrong order.", "r²SCAN's large moments on Mn made several metals' volumes over 5% too large in our tests."], "caution": "The crystal's structure or ground state is in some doubt; see the notes after the results.", "values": {"mean_surface_energy_J_per_m2": 0.55, "work_function_eV": [5.94, 3.41], "mean_tensile_surface_stress_averaged_over_directions_N_per_m": 0.3, "outer_atoms_move_out_from_slab_middle_A": [{"S": -0.08}, {"Mn": -0.37}], "moment_within_spheres_of_topmost_atoms_μB": [{"Mn": {"least": 2.96, "greatest": 3.49}}, {"Mn": 3.92}], "their_moment_within_spheres_in_the_crystal_μB": [{"Mn": {"least": 3.23, "greatest": 3.93}}, {"Mn": 4.05}]}, "structure": {"cell": {"a": 6.017, "c": 17.621}, "sites": [["Mn", "3a", 0, 0, 0], ["Mn", "3b", 0, 0, 0.5], ["Mn", "6c", 0, 0, 0.1708], ["S", "18f", 0.0167, 0.3432, 0.7573]], "relaxed_in": "r²SCAN", "starting_structure": "a calculated one from the Alexandria database", "slab": {"atoms": 40, "thickness_A": 11.7, "surface_cell": {"a": 5.99, "b": 10.47, "gamma": 89.7}}}, "ground_state": {"method": "r²SCAN", "program": "dft", "energy_above_hull_meV_per_atom": 39, "magnetic_order": "antiferromagnetic"}, "notes_on_the_results": {"notes": ["Another cut of this face gives 0.46 J/m².", "The remaining notes are on the crystal's structure and ground state.", "In its magnetic order, a distortion strains the crystal by up to 1.2% and shifts atoms by up to 0.04 Å, which is averaged out in the structure that is given."]}, "run_times": {"this_property": ["The learned potential PET-OMat, first guess at the structure, which DFT may not use (20 atoms): 11 s on 4 vCPUs (AMD EPYC).", "The learned potential PET-OMat, screening and relaxations of candidate slabs, 4 runs: from 56 s (at most 96 atoms, 1 face) to 5.3 min (at most 96 atoms, 12 faces) on 16 vCPUs (AMD EPYC), summing to 9.0 min.", "r²SCAN relaxation in a fixed cell, 4 runs (spin-polarised, cell with vacuum): from 50 s (40 atoms, 28 k-points, 5 steps) to 7.5 min (60 atoms, 20 k-points, 6 steps) on 16 vCPUs, summing to 22 min.", "r²SCAN single point, 7 runs (spin-polarised): from 58 s (20 atoms, 720 k-points) to 5.6 min (60 atoms, 40 k-points, cell with vacuum) on 16 vCPUs, summing to 19 min.", "Together these used 13 vCPU-hours.", "These runs were for 4 cuts of its faces together."]}}